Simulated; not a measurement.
{"material": "Ag(111) on TiSi₂(111) (C54 structure)", "family": "metal films on silicides and a germanide", "design": {"metal": "Ag(111)", "substrate": "TiSi2(111)"}, "interface": "Ag(111) on TiSi₂(111) (C54 structure)", "metal_structure": "fcc", "model": "A clean film on a clean face, at 0 K. It is strained to a common cell with at least six of its atoms to a layer, and never to a smaller one or a multiple of that, even where the two lattices match, so it usually meets the face at many different sites. The work of adhesion is the work to part them, or twice the metal's surface energy if that is less. The contact angle follows from it by the Young–Dupré equation.", "method": "r²SCAN+rVV10 with PAW at 450 eV, in the DFT code. The learned potential PET-MAD searched for the face's reconstruction and the film's placing, and DFT relaxed the lowest that it found, with the ceramic's lower half held and the film's outer layers rigid. There is no dipole correction. Each material's crystal and surface energy, and an insulator's band edges, were calculated once beforehand, and aren't among this design's timed runs.", "check_against_measurements": {"summary": "No measurement of wetting was found for these crystals, so the values are unchecked. On insulating oxides and halides, the same method's changes were 0.73 J/m² off, against 0.84 for predicting none.", "properties": {}}, "work_of_adhesion_J_per_m2": 1.71, "work_to_part_J_per_m2": 1.71, "work_to_part_before_sides_relax_J_per_m2": 1.84, "work_to_part_by_PET_MAD_J_per_m2": 1.42, "given_back_as_sides_relax_J_per_m2": {"film": 0.08, "ceramic": 0.05}, "contact_angle_degrees": 68, "metal_surface_energy_J_per_m2": 1.24, "ceramic_surface_energy_mean_of_both_faces_J_per_m2": 1.87, "first_layer_above_highest_ceramic_atom_angstrom": 1.89, "first_layer_to_nearest_ceramic_atom": {"Ag–Si": {"least_angstrom": 2.4, "mean_angstrom": 2.6, "film_atoms": 12, "film_atoms_near_the_least": 10, "near_means_within_angstrom": 0.35}, "Ag–Ti": {"least_angstrom": 3.01, "mean_angstrom": 3.41, "film_atoms": 12, "film_atoms_near_the_least": 7, "near_means_within_angstrom": 0.35}}, "in_the_top_angstrom_of_a_cell_of_the_bare_face": "2 Si and 1 Ti", "area_angstrom2": 89.8, "film_principal_strains": [0.0358, 0.0049], "angle_as_laid_between_film_shortest_in_plane_bond_and_face_shortest_repeat_degrees": 7.8, "k_mesh": [4, 2, 1], "crystals": ["TiSi₂ is indexed in Fddd, with a = 4.771 Å, b = 8.210 Å, c = 8.514 Å, as DFT relaxed it. It started from the Crystallography Open Database's entry 1532210, which PET-MAD relaxed first."], "structure_relaxed_by_PET_MAD": {"cell_angstrom": [[-3.549, 4.73, 0.0], [-11.892, -9.46, 0.0], [0.0, 0.0, 30.221]], "elements": ["Si", "Si", "Si", "Si", "Si", "Si", "Si", "Si", "Ti", "Ti", "Ti", "Ti", "Ti", "Ti", "Ti", "Ti", "Si", "Si", "Si", "Si", "Si", "Si", "Si", "Si", "Si", "Si", "Si", "Si", "Si", "Si", "Si", "Si", "Ti", "Ti", "Ti", "Ti", "Ti", "Ti", "Ti", "Ti", "Si", "Si", "Si", "Si", "Si", "Si", "Si", "Si", "Si", "Si", "Si", "Si", "Si", "Si", "Si", "Si", "Ti", "Ti", "Ti", "Ti", "Ti", "Ti", "Ti", "Ti", "Si", "Si", "Si", "Si", "Si", "Si", "Si", "Si", "Ag", "Ag", "Ag", "Ag", "Ag", "Ag", "Ag", "Ag", "Ag", "Ag", "Ag", "Ag", "Ag", "Ag", "Ag", "Ag", "Ag", "Ag", "Ag", "Ag", "Ag", "Ag", "Ag", "Ag", "Ag", "Ag", "Ag", "Ag", "Ag", "Ag", "Ag", "Ag", "Ag", "Ag", "Ag", "Ag", "Ag", "Ag", "Ag", "Ag", "Ag", "Ag", "Ag", "Ag", "Ag", "Ag", "Ag", "Ag"], "positions_angstrom": [[-9.618, -2.09, 5.5], [-4.87, -2.09, 5.5], [-3.672, 2.64, 5.5], [-10.816, -6.82, 5.5], [-8.339, -4.016, 6.138], [-7.14, 0.714, 6.138], [-2.392, 0.714, 6.138], [-13.086, -4.016, 6.138], [-7.182, -1.746, 6.47], [-2.434, -1.746, 6.47], [-13.128, -6.477, 6.47], [-8.38, -6.477, 6.47], [-6.009, -4.522, 7.251], [-4.811, 0.208, 7.251], [-11.955, -9.253, 7.251], [-10.757, -4.522, 7.251], [-9.552, -2.315, 7.841], [-4.804, -2.315, 7.841], [-3.605, 2.415, 7.841], [-10.75, -7.046, 7.841], [-7.161, -0.378, 8.609], [-2.413, -0.378, 8.609], [-13.107, -5.108, 8.609], [-8.36, -5.108, 8.609], [-7.238, -2.9, 8.888], [-6.039, 1.83, 8.888], [-13.184, -7.63, 8.888], [-11.986, -2.9, 8.888], [-9.595, -0.939, 9.843], [-4.847, -0.939, 9.843], [-3.648, 3.791, 9.843], [-10.793, -5.669, 9.843], [-9.564, -3.48, 10.164], [-4.817, -3.48, 10.164], [-3.618, 1.25, 10.164], [-10.763, -8.21, 10.164], [-7.21, -1.553, 11.075], [-2.454, -1.564, 11.083], [-13.139, -6.307, 11.083], [-8.398, -6.299, 11.08], [-7.162, -4.103, 11.381], [-5.961, 0.624, 11.396], [-1.212, 0.617, 11.404], [-11.901, -4.11, 11.411], [-9.546, -2.136, 12.382], [-4.792, -2.126, 12.362], [-3.582, 2.575, 12.374], [-10.712, -6.897, 12.371], [-9.618, -4.656, 12.628], [-8.433, 0.098, 12.617], [-3.671, 0.096, 12.634], [-14.356, -4.668, 12.613], [-7.25, -2.721, 13.361], [-6.041, 1.997, 13.399], [-13.154, -7.482, 13.412], [-11.956, -2.72, 13.421], [-6.028, -0.513, 13.998], [-1.231, -0.541, 13.99], [-11.915, -5.278, 13.979], [-7.209, -5.202, 13.978], [-9.544, -3.35, 14.788], [-4.855, -3.28, 14.756], [-3.626, 1.399, 14.834], [-10.717, -8.135, 14.772], [-8.517, -0.982, 15.176], [-3.714, -1.043, 15.087], [-14.327, -5.874, 15.126], [-9.568, -5.874, 15.206], [-7.167, -2.876, 15.711], [-6.024, 1.725, 15.756], [-13.016, -7.931, 15.748], [-11.876, -3.277, 15.744], [-13.008, -4.92, 17.469], [-14.765, -2.526, 17.61], [-15.803, -5.34, 17.353], [-16.787, -8.27, 17.842], [-17.664, -2.927, 17.88], [-18.573, -5.823, 17.649], [-19.639, -8.786, 17.574], [-20.8, -11.442, 17.646], [-21.331, -6.359, 17.547], [-22.52, -9.081, 17.718], [-11.863, -2.124, 17.861], [-13.658, 0.142, 17.55], [-11.609, -3.973, 19.992], [-13.416, -1.571, 20.056], [-14.483, -4.332, 19.937], [-15.594, -7.041, 20.094], [-16.236, -1.924, 20.032], [-17.321, -4.745, 20.002], [-18.44, -7.541, 20.023], [-19.464, -10.325, 19.979], [-20.181, -5.208, 20.041], [-21.254, -7.943, 20.009], [-22.32, -10.691, 20.067], [-24.151, -8.35, 20.008], [-10.273, -2.89, 22.368], [-12.048, -0.525, 22.368], [-13.143, -3.284, 22.368], [-14.237, -6.044, 22.368], [-14.917, -0.919, 22.368], [-16.012, -3.678, 22.368], [-17.107, -6.438, 22.368], [-18.202, -9.197, 22.368], [-18.881, -4.073, 22.368], [-19.976, -6.832, 22.368], [-21.071, -9.591, 22.368], [-22.846, -7.226, 22.368], [-12.916, -4.992, 24.721], [-14.691, -2.627, 24.721], [-15.785, -5.387, 24.721], [-16.88, -8.146, 24.721], [-17.56, -3.022, 24.721], [-18.655, -5.781, 24.721], [-19.749, -8.54, 24.721], [-20.844, -11.299, 24.721], [-21.524, -6.175, 24.721], [-22.619, -8.934, 24.721], [-11.821, -2.233, 24.721], [-13.596, 0.132, 24.721]]}, "structure_relaxed_by_DFT": {"cell_angstrom": [[-3.549, 4.73, 0.0], [-11.892, -9.46, 0.0], [0.0, 0.0, 30.221]], "elements": ["Si", "Si", "Si", "Si", "Si", "Si", "Si", "Si", "Ti", "Ti", "Ti", "Ti", "Ti", "Ti", "Ti", "Ti", "Si", "Si", "Si", "Si", "Si", "Si", "Si", "Si", "Si", "Si", "Si", "Si", "Si", "Si", "Si", "Si", "Ti", "Ti", "Ti", "Ti", "Ti", "Ti", "Ti", "Ti", "Si", "Si", "Si", "Si", "Si", "Si", "Si", "Si", "Si", "Si", "Si", "Si", "Si", "Si", "Si", "Si", "Ti", "Ti", "Ti", "Ti", "Ti", "Ti", "Ti", "Ti", "Si", "Si", "Si", "Si", "Si", "Si", "Si", "Si", "Ag", "Ag", "Ag", "Ag", "Ag", "Ag", "Ag", "Ag", "Ag", "Ag", "Ag", "Ag", "Ag", "Ag", "Ag", "Ag", "Ag", "Ag", "Ag", "Ag", "Ag", "Ag", "Ag", "Ag", "Ag", "Ag", "Ag", "Ag", "Ag", "Ag", "Ag", "Ag", "Ag", "Ag", "Ag", "Ag", "Ag", "Ag", "Ag", "Ag", "Ag", "Ag", "Ag", "Ag", "Ag", "Ag", "Ag", "Ag"], "positions_angstrom": [[-9.618, -2.09, 5.5], [-4.87, -2.09, 5.5], [-3.672, 2.64, 5.5], [-10.816, -6.82, 5.5], [-8.339, -4.016, 6.138], [-7.14, 0.714, 6.138], [-2.392, 0.714, 6.138], [-13.086, -4.016, 6.138], [-7.182, -1.746, 6.47], [-2.434, -1.746, 6.47], [-13.128, -6.477, 6.47], [-8.38, -6.477, 6.47], [-6.009, -4.522, 7.251], [-4.811, 0.208, 7.251], [-11.955, -9.253, 7.251], [-10.757, -4.522, 7.251], [-9.552, -2.315, 7.841], [-4.804, -2.315, 7.841], [-3.605, 2.415, 7.841], [-10.75, -7.046, 7.841], [-7.161, -0.378, 8.609], [-2.413, -0.378, 8.609], [-13.107, -5.108, 8.609], [-8.36, -5.108, 8.609], [-7.238, -2.9, 8.888], [-6.039, 1.83, 8.888], [-13.184, -7.63, 8.888], [-11.986, -2.9, 8.888], [-9.595, -0.939, 9.843], [-4.847, -0.939, 9.843], [-3.648, 3.791, 9.843], [-10.793, -5.669, 9.843], [-9.564, -3.48, 10.164], [-4.817, -3.48, 10.164], [-3.618, 1.25, 10.164], [-10.763, -8.21, 10.164], [-7.226, -1.557, 11.065], [-2.474, -1.562, 11.067], [-13.16, -6.302, 11.072], [-8.417, -6.295, 11.06], [-7.185, -4.104, 11.374], [-5.981, 0.626, 11.393], [-1.228, 0.617, 11.391], [-11.92, -4.105, 11.407], [-9.555, -2.13, 12.366], [-4.804, -2.121, 12.344], [-3.607, 2.587, 12.364], [-10.73, -6.89, 12.362], [-9.621, -4.663, 12.631], [-8.43, 0.088, 12.619], [-3.674, 0.088, 12.625], [-14.356, -4.675, 12.629], [-7.243, -2.737, 13.365], [-6.026, 1.99, 13.418], [-13.159, -7.491, 13.404], [-11.942, -2.722, 13.427], [-6.046, -0.538, 13.997], [-1.265, -0.549, 14.004], [-11.96, -5.289, 13.981], [-7.235, -5.22, 13.98], [-9.548, -3.36, 14.793], [-4.876, -3.293, 14.76], [-3.648, 1.373, 14.85], [-10.714, -8.135, 14.792], [-8.524, -0.988, 15.15], [-3.672, -1.089, 15.008], [-14.346, -5.874, 15.142], [-9.579, -5.869, 15.168], [-7.152, -2.84, 15.722], [-6.044, 1.646, 15.768], [-12.997, -7.864, 15.729], [-11.86, -3.273, 15.741], [-13.012, -4.915, 17.475], [-14.769, -2.533, 17.636], [-15.804, -5.339, 17.464], [-16.792, -8.281, 17.837], [-17.672, -2.989, 17.851], [-18.582, -5.84, 17.618], [-19.666, -8.748, 17.605], [-20.836, -11.415, 17.644], [-21.374, -6.343, 17.647], [-22.558, -9.063, 17.725], [-11.862, -2.127, 17.854], [-13.65, 0.145, 17.559], [-11.633, -3.983, 19.961], [-13.43, -1.569, 20.016], [-14.5, -4.33, 19.916], [-15.596, -7.038, 20.049], [-16.26, -1.924, 19.99], [-17.342, -4.761, 19.979], [-18.451, -7.542, 19.987], [-19.478, -10.328, 19.954], [-20.189, -5.215, 20.012], [-21.272, -7.953, 19.999], [-22.34, -10.687, 20.04], [-24.172, -8.338, 19.982], [-10.269, -2.88, 22.302], [-12.044, -0.515, 22.302], [-13.138, -3.274, 22.302], [-14.233, -6.034, 22.302], [-14.913, -0.909, 22.302], [-16.008, -3.669, 22.302], [-17.103, -6.428, 22.302], [-18.197, -9.187, 22.302], [-18.877, -4.063, 22.302], [-19.972, -6.822, 22.302], [-21.067, -9.581, 22.302], [-22.841, -7.216, 22.302], [-12.912, -4.983, 24.655], [-14.686, -2.618, 24.655], [-15.781, -5.377, 24.655], [-16.876, -8.136, 24.655], [-17.556, -3.012, 24.655], [-18.651, -5.771, 24.655], [-19.745, -8.53, 24.655], [-20.84, -11.29, 24.655], [-21.52, -6.165, 24.655], [-22.615, -8.924, 24.655], [-11.817, -2.223, 24.655], [-13.592, 0.142, 24.655]]}, "run_times": ["search of a film's placings with PET-MAD (120 atoms): 84 s on 16 vCPUs (AMD EPYC).", "r²SCAN+rVV10 relaxation of a slab, 5 runs (48 to 120 atoms): 59 to 341 s each on 16 vCPUs (AMD EPYC, Intel Xeon)."]}